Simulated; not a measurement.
{"title": "SiH₂(g) + H* → SiH₃*, at a surface In atom on H-covered InN(0001)", "sort": "insertion in a surface bond", "process": "epitaxy on InN from the vapour, or its doping, pretreatment or contamination", "equation": "SiH₂(g) + H* → SiH₃*", "surface": "H-covered InN(0001): the face that ends in In. Three top atoms in four bear H. The site is a surface In atom. In the equation, * marks a group on the surface.", "molecules": ["silylene"], "series": [{"series": "insertion in a surface bond, as the crystal changes (reaction: SiH₂(g) + H* → SiH₃*; face: (0001); cover of the other sites: H)", "what_changes": "the crystal", "here": "InN, at a surface In atom, with one top atom in four uncovered"}, {"series": "insertion in a surface bond, as the reaction changes (crystal: InN; face: (0001); cover of the other sites: H; at a surface In atom, with one top atom in four uncovered)", "what_changes": "the reaction", "here": "SiH₂(g) + H* → SiH₃*"}, {"series": "insertion in a surface bond, as the face changes (reaction: SiH₂(g) + H* → SiH₃*; crystal: InN; cover of the other sites: H)", "what_changes": "the face", "here": "(0001), at a surface In atom, with one top atom in four uncovered"}], "method": {"slab": "The slab has 8 atomic layers, and was built at the bulk's r²SCAN+rVV10 lattice constants. Its lowest two layers are held, as is the underside's ending of H on three dangling bonds in four and BF₃ on the fourth. The top's reconstruction and cover were chosen, and weren't tested against others. For this record DFT relaxed all but the 45 held atoms of the slab's 126 (In₄₈B₃N₄₈H₁₈F₉), in a periodic cell of 12.25 by 12.25 Å at 120° (1.30 nm²) that is 30 Å high.", "dft": "Plane-wave PAW DFT in our DFT code, with a cutoff of 570 eV (around which the plane waves fade out), a 2×2 mesh of k-points shifted from Γ by 0.5 and 0.5 of a step, Gaussian smearing of 0.02 eV and a dipole correction. Each gas is one molecule in a box, at the same cutoff. Structures were converged on r²SCAN+rVV10's own forces, to 0.03 eV/Å unless a doubt says otherwise, by our optimiser, in which a learned potential only chooses the next point. Each energy is then a single point with a search for lower electronic states, magnetic ones included. The values in HSE06-D3(BJ), rev-vdW-DF2 and RPBE are such single points on r²SCAN+rVV10's structures, and not those methods' own minima or saddles. RPBE has no dispersion term, so can put a state that dispersion binds, as it does a large adsorbed molecule, far too high.", "search": "Paths were searched with the potential PET-MAD (PET-MAD-S 1.6, learned from r²SCAN without spin), with D3(BJ) added. From 1 choice of reacting atoms it relaxed 335 poses with the bonds half made, tried to climb from 55 of them to saddles, and drove the bonds from 30 other starts, and found 9 paths, repeats included. One of the lowest paths was then tried in DFT. A lower path, or another reaction altogether, may exist. Any barrier between the gas and the path's start wasn't searched for in DFT.", "zero_point_terms": "They are harmonic, from the vibrations of 8 atoms at and around the reacting bonds, with all the others held. Each is for r²SCAN+rVV10's own states, and needn't suit a method whose value is between others.", "warnings": "The optimiser's points go through the program's interface for dynamics, which can warn of a trajectory's energy whenever the search jumps to an unrelated structure. A real change of electronic state at a given structure shows against its single point, and is then listed as a doubt."}, "known_errors": ["This sort of step hasn't been checked against measurements. Where 17 of our saddles' energies from the gas were set against experiments, mostly for small molecules on silicon and metals, r²SCAN+rVV10 was off by 0.38 eV on average (70% of their mean size), and too low in 16. On the same structures the error was 0.30 eV (55%) in rev-vdW-DF2, 0.28 eV (51%) in RPBE.", "In 94 random steps of this kind, a second search with two to four times the tries found a path more than 0.1 eV lower, or one with no barrier, in 6, where barriers averaged 1.0 eV. Six slower ones hadn't ended, and neither search can find a mechanism that wasn't among its routes.", "On our structures, mostly of non-metals, VASP's single points repeated 133 of r²SCAN+rVV10's barriers to 0.008 eV on average (1% of their mean size), and 159 reaction energies to 0.012 eV (1%). A finer k-mesh moved such values by under 0.01 eV on average (under 1%), and by 0.17 eV at most.", "Energies are electronic ones, extrapolated to no smearing, with no zero-point, thermal or entropy terms and no spin–orbit coupling. They hold for this slab and coverage, and the slab's size wasn't varied for this case."], "doubts": ["Some of these results are doubtful; see the notes after them."], "reacting_bonds": {"site_and_mechanism": "the Si atom enters the In–H bond", "bonds_to_form": ["Si127–In6", "Si127–H125"], "bonds_to_break": ["In6–H125"]}, "outcome": "No barrier was found along this path. DFT followed it downhill to the reacted state. It starts 0.14 eV below the reactants apart, with the gas's nearest atom 3.2 Å from one of the surface's. That took a rough scan of the bonds' lengths out of a shallow minimum, which rose by no more than 0.01 eV.", "values": [{"quantity": "barrier from the path's start to its end", "definition": "No saddle was found, in r²SCAN+rVV10. The other methods didn't test that.", "eV": {"r²SCAN+rVV10": 0.0}}, {"quantity": "adsorption energy", "definition": "The energy of the adsorbed complex less that of the reactants apart. It's negative where the gas binds. In that state H125–Si127 formed already, though none of the step's bonds has parted. Only places near the reacting sites were searched.", "eV": null, "withheld_because": ["In the adsorbed complex SiH₂ has already taken the surface's H, so that state is the path's product, and not the unreacted gas."]}, {"quantity": "reaction energy", "definition": "The energy of the path's end less that of the reactants apart. It's negative where the step releases energy. The product is the minimum in which this path ends, and may not be the lowest.", "eV": {"r²SCAN+rVV10": -2.17, "HSE06-D3(BJ)": -2.19, "rev-vdW-DF2": -1.97, "RPBE": -1.49}, "agreement": "The slab's 3 methods with dispersion agree on the sign, and span 0.22 eV, or 10% of r²SCAN+rVV10's value. RPBE, without dispersion, has the same sign as r²SCAN+rVV10.", "zero_point_term_to_add_eV": {"r²SCAN+rVV10": 0.14}}, {"quantity": "reaction energy to the lowest product found", "definition": "The same equation's energy, to the lowest product of a separate search over sites and conformers, which a learned potential proposed and DFT relaxed. No path to that product was calculated. This case's series take this value. Its route or site, before it relaxed: the Si atom enters the In–H bond. In it In6 is bonded to N17, N20, N16 and Si127; H125 is bonded to Si127; Si127 is bonded to H129, H125, H128 and In6.", "eV": {"r²SCAN+rVV10": -3.18, "HSE06-D3(BJ)": -3.23, "rev-vdW-DF2": -2.92, "RPBE": -2.6}, "agreement": "The slab's 3 methods with dispersion agree on the sign, and span 0.31 eV, or 10% of r²SCAN+rVV10's value. RPBE, without dispersion, has the same sign as r²SCAN+rVV10."}], "states": {"about": "All of these are r²SCAN+rVV10's, unless a key names another method. An atom's number is its place in the cell, and a bonded neighbour is any atom within about 1.3 times the sum of the covalent radii, which at a saddle can be a mere contact. Energies count from the surface before the step, with any arriving gas far away. Stiff vibrations are the harmonic ones above 1300 cm⁻¹, of the atoms around the reacting bonds alone. A slab's gap and edges are those of the whole thin slab at its k-points, surface states and underside included, so they aren't the material's own. Those points omit Γ, so they can overstate even the slab's gap, and serve only to compare states. Where a molecule has no bound empty level, its LUMO is a state of its box. The dipole is the whole cell's, and is positive where its positive end is on top.", "in_order": [{"state": "the surface before the step", "is": "a minimum", "lengths_Å": {"In6–H125": 1.73}, "stiff_vibrations_per_cm": [1778], "bonded_neighbours_Å": {"In6": "H125 1.73, N17 2.18, N16 2.20, N20 2.20", "H125": "In6 1.73"}, "bader_charges_e": {"In6": 1.39, "H125": -0.34}, "gap_eV": {"r²SCAN+rVV10": 1.37, "HSE06-D3(BJ)": 1.99}, "band_edges_from_the_vacuum_eV": {"r²SCAN+rVV10": {"highest_filled": -6.63, "lowest_empty": -5.27}, "HSE06-D3(BJ)": {"highest_filled": -7.07, "lowest_empty": -5.08}}, "dipole_e_Å": 0.76}, {"state": "the arriving gas", "is": "a molecule of SiH₂", "stiff_vibrations_per_cm": [2038, 2045], "bonded_neighbours_Å": {"Si127": "H128 1.52, H129 1.52"}, "bader_charges_e": {"Si127": 1.38}, "homo_lumo_gap_eV": {"r²SCAN+rVV10": 2.58, "HSE06-D3(BJ)": 3.01}}, {"state": "the adsorbed complex", "is": "a minimum off the path, the lowest that was found with the gas whole, which may lie at another site", "energy_eV": -2.17, "lengths_Å": {"Si127–H125": 1.55, "Si127–In6": 2.94}, "stiff_vibrations_per_cm": [1641, 1892, 1972], "bonded_neighbours_Å": {"In6": "N20 2.16, N17 2.16, N16 2.17, H125 2.22, Si127 2.94", "H125": "Si127 1.55, In6 2.22", "Si127": "H129 1.54, H125 1.55, H128 1.60, In6 2.94"}, "bader_charges_e": {"In6": 1.47, "H125": -0.66, "Si127": 1.56, "sum over the atoms from the gas": 0.25}, "gap_eV": {"r²SCAN+rVV10": 1.19, "HSE06-D3(BJ)": 1.66}, "dipole_e_Å": 0.83, "other_bonds_since_the_reactants": "In10–H128 formed"}, {"state": "the path's start", "is": "no minimum, but the point from which DFT's free relaxation began, as the potential's search placed it", "energy_eV": -0.14, "lengths_Å": {"Si127–In6": 4.79, "Si127–H125": 3.16, "In6–H125": 1.75}}, {"state": "the path's end", "is": "a minimum", "energy_eV": -2.17, "lengths_Å": {"Si127–In6": 2.93, "Si127–H125": 1.53, "In6–H125": 2.34}, "stiff_vibrations_per_cm": [1638, 1873, 1988], "bonded_neighbours_Å": {"In6": "N17 2.16, N20 2.16, N16 2.17, H128 2.19, Si127 2.93", "H125": "Si127 1.53", "Si127": "H125 1.53, H128 1.55, H129 1.60, In6 2.93"}, "bader_charges_e": {"In6": 1.46, "H125": -0.68, "Si127": 1.56, "sum over the atoms from the gas": 0.26}, "gap_eV": {"r²SCAN+rVV10": 1.19, "HSE06-D3(BJ)": 1.66}, "dipole_e_Å": 0.83, "other_bonds_since_the_reactants": "In6–H128 and In10–H129 formed"}]}, "structures": {"about": "Positions in Å of the reacting groups and the atoms that hold them, with the vacuum along +z. The slab is periodic in its plane, so two bonded atoms may be printed a cell apart. The minima and saddles are r²SCAN+rVV10's.", "the path's start": "In6 4.06 3.57 17.42; In10 4.08 7.09 16.90; N16 5.12 1.83 16.59; N17 2.04 3.55 16.59; N20 5.13 5.30 16.56; H125 4.10 3.69 19.16; Si127 3.60 5.15 21.91; H128 5.00 5.01 22.51; H129 3.84 6.63 21.65", "the path's end": "In6 4.07 3.60 17.26; In10 4.08 7.00 17.11; N16 5.11 1.81 16.61; N17 2.02 3.56 16.57; N20 5.18 5.29 16.48; H125 2.92 4.00 19.25; Si127 4.06 4.71 19.97; H128 5.14 3.97 19.13; H129 4.00 6.01 19.03"}, "notes_on_the_results": {"doubts": ["This path leaves a fragment's three H atoms on its site's side, like an umbrella blown inside out. So the path's reaction energy, and any reverse barrier, are those of a form that lies well above the plain product.", "The single point of the arriving gas has a force of 0.24 eV/Å, where the run that made its structure had 0.00."]}, "run_times": ["relaxations with the learned potential PET-MAD and D3(BJ) (126 atoms): 32 s on 8 vCPUs (Intel Xeon).", "search for the step's paths with the learned potential PET-MAD and D3(BJ), 2 runs (129 atoms): 1,544 to 4,317 s each on 16 vCPUs (AMD EPYC, Intel Xeon).", "r²SCAN+rVV10 relaxation in our DFT code, with the learned potential PET-MAD choosing the steps, 7 runs (126 to 129 atoms): 90 to 190 s each on 16 vCPUs (AMD EPYC).", "r²SCAN+rVV10 single point in our DFT code, with a search for lower electronic states, 9 runs (126 to 129 atoms): 175 to 700 s each on 16 vCPUs (AMD EPYC, Intel Xeon, Intel Xeon 6975P-C).", "r²SCAN+rVV10 relaxation of a molecule in our DFT code, with the learned potential PET-MAD choosing the steps (3 atoms): 29 s on 8 vCPUs (AMD EPYC 9755).", "r²SCAN+rVV10 single point of a molecule in our DFT code, with a search for lower electronic states (3 atoms): 154 s on 8 vCPUs (AMD EPYC 9755).", "r²SCAN+rVV10 search for saddles and their ends in our DFT code, with the learned potential PET-MAD choosing the steps, 2 runs (129 atoms): 638 to 1,257 s each on 16 vCPUs (AMD EPYC).", "search for the lowest product with the learned potential PET-MAD and D3(BJ) (129 atoms): 311 s on 16 vCPUs (AMD EPYC).", "rev-vdW-DF2 single point of a molecule in our DFT code, with a search for lower electronic states (3 atoms): 27 s on 8 vCPUs (Intel Xeon).", "RPBE single point of a molecule in our DFT code, with a search for lower electronic states (3 atoms): 15 s on 8 vCPUs (Intel Xeon).", "HSE06-D3(BJ) single point of a molecule in our DFT code, with a search for lower electronic states (3 atoms): 26 s on 8 vCPUs (Intel Xeon).", "ωB97M-V single point of a molecule in our DFT code, with a search for lower electronic states (3 atoms): 67 s on 8 vCPUs (Intel Xeon).", "rev-vdW-DF2 single point in our DFT code, with a search for lower electronic states, 4 runs (126 to 129 atoms): 128 to 235 s each on 16 vCPUs (AMD EPYC, Intel Xeon).", "RPBE single point in our DFT code, with a search for lower electronic states, 4 runs (126 to 129 atoms): 110 to 481 s each on 16 vCPUs (AMD EPYC, Intel Xeon).", "HSE06-D3(BJ) single point in our DFT code, with a search for lower electronic states, 2 runs (126 to 129 atoms): 1,150 to 2,280 s each on 16 vCPUs (AMD EPYC, Intel Xeon).", "a run of our DFT code that needed more memory, 2 runs (126 to 129 atoms): 1,745 to 1,898 s each on 16 vCPUs (AMD EPYC, Intel Xeon).", "ωB97M-V single point in our DFT code, with a search for lower electronic states, 3 runs (126 to 129 atoms): 89 to 92 s each on one H100.", "r²SCAN+rVV10 force constants by finite differences in our DFT code, 5 runs (126 to 129 atoms): 1,345 to 3,081 s each on 16 vCPUs (AMD EPYC 9755, Intel Xeon).", "r²SCAN+rVV10 force constants by finite differences in our DFT code (3 atoms): 63 s on 8 vCPUs (Intel Xeon).", "HSE06-D3(BJ) single point in our DFT code, with a search for lower electronic states, 2 runs (129 atoms): 31 to 33 s each on one H100.", "rev-vdW-DF2 single points on 2 structures in our DFT code, with a search for lower electronic states (129 atoms): 680 s on 16 vCPUs (Intel Xeon 6975P-C).", "RPBE single points on 2 structures in our DFT code, with a search for lower electronic states (129 atoms): 493 s on 16 vCPUs (AMD EPYC 9755).", "HSE06-D3(BJ) single points on 2 structures in our DFT code, with a search for lower electronic states (129 atoms): 64 s on one H100."]}